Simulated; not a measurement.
{"formula": "Ca4ZnIn2", "space_group": "R-3m", "property": "relaxed structure and formation energy", "method": {"name": "r²SCAN", "program": "dft", "known_error": "On alloys and other crystals with few anions or none in our tests, it missed measured formation enthalpies by 0.05 eV per atom and volumes by 1.5% on average. Its competing phases and elements may have used any of our builds. Put on one zero, their energies agreed within 0.13 meV per atom in nine of ten, but about one magnetic run in fifty ended in another state."}, "notes": ["A learned potential took the relaxation's first steps, and DFT finished it. No distortion of lower symmetry was looked for, except any that an order of spins or orbitals brings, so the crystal may be unstable against one.", "The hull is built from a list of measured and predicted phases of these elements, in the same method. Most of those were relaxed by a learned potential and then loosely by DFT, which in a few left the potential's cell as it was.", "The states at the Fermi level are averaged over about 0.1 eV.", "A label such as Ca1 counts that element's sites, in the structure's order.", "The formation energy is relative to fcc Ca, hcp Zn and tetragonal In.", "Our list of phases has no other structure of this formula, so none was compared."], "caution": "Some of these results are doubtful; see the notes after them.", "structure": {"cell": {"a": 5.334, "c": 26.418}, "sites": [["Ca", "6c", 0, 0, 0.1239], ["Ca", "6c", 0, 0, 0.3737], ["Zn", "3a", 0, 0, 0], ["In", "6c", 0, 0, 0.2509]], "relaxed_in": "r²SCAN", "before_relaxation": {"source": "a calculated one from the Alexandria database", "space_group": "R-3m", "cell": {"a": 5.352, "c": 26.537}, "sites": [["Ca", "6c", 0, 0, 0.1245], ["Ca", "6c", 0, 0, 0.374], ["Zn", "3a", 0, 0, 0], ["In", "6c", 0, 0, 0.2512]]}}, "values": {"formation_energy_eV_per_atom": -0.373, "energy_above_hull_meV_per_atom": 79, "cohesive_energy_eV_per_atom": 2.46, "band_gap_eV": 0.0, "states_at_fermi_level_per_eV_per_atom": 0.78, "unenhanced_sommerfeld_coefficient_mJ_per_K2_per_mol_of_atoms": 1.84, "density_g_per_cm3": 3.48, "volume_Å3_per_atom": 30.99, "magnetic_order": "ferromagnetic", "kind_of_order_is_decided_in_this_method": false, "dimensions_of_bonding": 3, "is_polar": false, "nearest_neighbours_Å": {"Ca–In": 3.24, "Ca–Zn": 3.26}, "neighbours": {"Ca1": "4 In (3 at 3.27 and 1 at 3.36 Å), 1 Zn at 3.27 Å and 6 Ca (3 at 3.79 and 3 at 3.82 Å)", "Ca2": "4 In (1 at 3.24 and 3 at 3.27 Å), 3 Zn at 3.26 Å and 6 Ca (3 at 3.74 and 3 at 3.79 Å)", "Zn": "8 Ca (6 at 3.26 and 2 at 3.27 Å) [cube]", "In": "8 Ca (1 at 3.24, 6 at 3.27 and 1 at 3.36 Å)"}, "shortest_distances_of_other_pairs_Å": {"Zn–In": 3.77}, "lowest_mixture_of_other_formulas": [{"formula": "Ca2In", "space_group": "Pnma", "share_of_atoms": 0.643, "formation_energy_eV_per_atom": -0.468, "structure_is_from": "the Materials Project"}, {"formula": "CaZn2", "space_group": "Imma", "share_of_atoms": 0.214, "formation_energy_eV_per_atom": -0.318, "structure_is_from": "the Materials Project"}, {"formula": "CaIn", "space_group": "I4/mmm", "share_of_atoms": 0.143, "formation_energy_eV_per_atom": -0.586, "structure_is_from": "the Materials Project"}], "energy_above_that_mixture_meV_per_atom": 79}, "notes_on_the_results": {"notes": ["The magnetic order is undecided, since a rougher run with opposed spins, which are slight within the atomic spheres, ended near or below parallel spins and wasn't followed up. DFT often gives a metal weak moments that the real one lacks, so this one's may not be real."]}, "run_times": {"relaxation_and_ground_state": ["The learned potential PET-MAD, first guess at the structure, which DFT may not use (7 atoms): 15 s on 4 vCPUs (AMD EPYC).", "r²SCAN single point, 7 runs (7 atoms): from 7 s (49 k-points, spin-polarised) to 30 s (196 k-points, spin-polarised, light settings) on 4 vCPUs, summing to 92 s.", "r²SCAN single point, 5 runs (spin-polarised): from 9 s (14 atoms, 98 k-points, light settings) to 14 s (14 atoms, 100 k-points, light settings) on 16 vCPUs (AMD EPYC), summing to 55 s.", "r²SCAN relaxation (7 atoms, 196 k-points, spin-polarised, 4 steps): 10 s on 16 vCPUs (AMD EPYC).", "r²SCAN single point with band energies (7 atoms, 500 k-points, bands at 98 k-points, spin-polarised): 18 s on 16 vCPUs (AMD EPYC).", "Together these used 29 vCPU-minutes."]}}